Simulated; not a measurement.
{"formula": "Sr4SiP4", "space_group": "P-43n", "property": "electric field gradients and quadrupole couplings", "method": {"name": "r²SCAN+rVV10", "program": "dft", "known_error": "In our tests on 74 crystals, 83 quadrupole couplings of various elements lay typically 10% from the measured ones, and within 25% four times in five, though small ones can be far off."}, "notes": ["The gradients are for atoms at rest. Vzz is the tensor's principal value of largest size. A coupling is the size of eQVzz/h, for the isotope's tabulated quadrupole moment Q (Stone, IAEA, INDC(NDS)-0833, 2021). A site's number counts its element's sites in the structure's order.", "The remaining notes are on the crystal's structure and ground state.", "The gap in r²SCAN+rVV10 is typically 20 to 30% too narrow, by our tests."], "structure": {"cell": {"a": 12.406}, "sites": [["Sr", "8e", 0.146, 0.146, 0.146], ["Sr", "24i", 0.0945, 0.3543, 0.8669], ["Si", "2a", 0, 0, 0], ["Si", "6c", 0.25, 0.5, 0], ["P", "8e", 0.3942, 0.3942, 0.3942], ["P", "24i", 0.1041, 0.3499, 0.6142]], "relaxed_in": "r²SCAN+rVV10", "starting_structure": "a calculated one from the Materials Project"}, "values": {"sites": {"Sr1": {"Vzz_1e21_V_per_m2": -1.44, "asymmetry": 0.0, "Vzz_axis": "along ⟨111⟩ (towards a neighbouring Si)", "isotope": "87Sr", "quadrupole_coupling_size_MHz": 10.6, "highest_NQR_line_MHz": 1.77}, "Sr2": {"Vzz_1e21_V_per_m2": 0.98, "asymmetry": 0.7, "Vzz_axis": "at 34° to its shortest bond (to P)", "isotope": "87Sr", "quadrupole_coupling_size_MHz": 7.21, "highest_NQR_line_MHz": 1.15}, "Si1": {"Vzz_1e21_V_per_m2": 0.0}, "Si2": {"Vzz_1e21_V_per_m2": 0.25, "asymmetry": 0.0}, "P1": {"Vzz_1e21_V_per_m2": 5.98, "asymmetry": 0.0}, "P2": {"Vzz_1e21_V_per_m2": 6.48, "asymmetry": 0.09}}}, "ground_state": {"method": "r²SCAN+rVV10", "program": "dft", "energy_above_hull_meV_per_atom": 0, "magnetic_order": "none"}, "run_times": {"this_property": ["r²SCAN+rVV10 single point with electric field gradients (72 atoms, 3×3×3 k-mesh): 61 s on 16 vCPUs (Intel Xeon)."]}}